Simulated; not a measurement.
{"formula": "PbThCl6", "space_group": "R-3", "property": "band gap", "method": {"name": "HSE06, without phonons or spin–orbit coupling, but for the values that name the coupling", "program": "dft", "known_error": "In our tests on ten halides of Tl or Pb, HSE06 without spin–orbit coupling missed the measured gap by 0.3 eV on average, either way."}, "notes": ["HSE06's band edges were sought on its k-mesh, at points where the ground state's bands lie at or near their edges, and where its own levels pointed to a narrower gap. So a place that symmetry doesn't fix is usually taken from those bands, and is only rough.", "The change that spin–orbit coupling makes to the gap is from HSE06 made self-consistent with it.", "In our tests on five halides of Tl or Pb, HSE06's gap with the coupling was 0.4 to 1.0 eV narrower than the measured one.", "Coordinates of k are in the reciprocal axes of the conventional cell."], "structure": {"cell": {"a": 6.691, "c": 19.107}, "sites": [["Pb", "3a", 0, 0, 0], ["Th", "3b", 0, 0, 0.5], ["Cl", "18f", -0.0248, 0.3159, 0.581]], "relaxed_in": "r²SCAN+rVV10", "starting_structure": "a calculated one from the Alexandria database"}, "values": {"band_gap_eV": 5.06, "gap_type": "indirect", "valence_top_at": "near k = (0.11, 0.17, 0.11)", "conduction_bottom_at": "zone-boundary point k = (0.5, 0, 0.5)", "least_direct_gap_eV": 5.13, "least_direct_gap_at": "zone-boundary point k = (0.5, 0, 0.5)", "band_gap_with_spin_orbit_eV": 4.36, "least_direct_gap_with_spin_orbit_eV": 4.42}, "ground_state": {"method": "r²SCAN+rVV10", "program": "dft", "energy_above_hull_meV_per_atom": 73, "band_gap_eV": 4.46, "band_gap_with_spin_orbit_eV": 3.78, "magnetic_order": "none"}, "run_times": {"this_property": ["HSE06 single point with band energies, 2 runs (8 atoms): 13 s (25 k-points, bands at 5 k-points) and 15 s (16 k-points, bands at 3 k-points) on 16 vCPUs (AMD EPYC).", "HSE06+SOC single point with band energies (8 atoms, 16 k-points, bands at 3 k-points): 52 s on 16 vCPUs (AMD EPYC).", "Together these used 21 vCPU-minutes."]}}